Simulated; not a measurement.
{"formula": "RhAu2Zn3", "space_group": "P4/mmm", "property": "relaxed structure and formation energy", "method": {"name": "r²SCAN", "program": "dft", "known_error": "On alloys and other crystals with few anions or none in our tests, it missed measured formation enthalpies by 0.05 eV per atom and volumes by 1.5% on average. Its competing phases and elements may have used any of our builds. Put on one zero, their energies agreed within 0.13 meV per atom in nine of ten, but about one magnetic run in fifty ended in another state."}, "notes": ["A learned potential took the relaxation's first steps, and DFT finished it. No distortion of lower symmetry was looked for, except any that an order of spins or orbitals brings, so the crystal may be unstable against one.", "The values with spin–orbit coupling rest on a further run, with no atom moved. All the others leave it out.", "The hull is built from a list of measured and predicted phases of these elements, in the same method. Most of those were relaxed by a learned potential and then loosely by DFT, which in a few left the potential's cell as it was.", "In our tests the cohesive energies of 22 transition metals missed by 0.4 eV per atom on average, and a compound carries its elements' errors in proportion.", "The states at the Fermi level are averaged over about 0.1 eV.", "A label such as Zn1 counts that element's sites, in the structure's order.", "The formation energy is relative to fcc Rh, fcc Au and hcp Zn.", "Our list of phases has no other structure of this formula, so none was compared."], "structure": {"cell": {"a": 3.019, "c": 9.761}, "sites": [["Rh", "1a", 0, 0, 0], ["Au", "2g", 0, 0, 0.323], ["Zn", "1d", 0.5, 0.5, 0.5], ["Zn", "2h", 0.5, 0.5, 0.1478]], "relaxed_in": "r²SCAN", "before_relaxation": {"source": "a calculated one from the Alexandria database", "space_group": "P4/mmm", "cell": {"a": 3.092, "c": 9.658}, "sites": [["Rh", "1a", 0, 0, 0], ["Au", "2g", 0, 0, 0.3251], ["Zn", "1d", 0.5, 0.5, 0.5], ["Zn", "2h", 0.5, 0.5, 0.1486]]}}, "values": {"formation_energy_eV_per_atom": -0.321, "energy_above_hull_meV_per_atom": 27, "cohesive_energy_eV_per_atom": 3.1, "band_gap_eV": 0.0, "states_at_fermi_level_per_eV_per_atom": 0.24, "unenhanced_sommerfeld_coefficient_mJ_per_K2_per_mol_of_atoms": 0.57, "density_g_per_cm3": 12.93, "volume_Å3_per_atom": 14.83, "magnetic_order": "none", "formation_energy_with_spin_orbit_eV_per_atom": -0.325, "band_gap_with_spin_orbit_eV": 0.0, "states_at_fermi_level_with_spin_orbit_per_eV_per_atom": 0.24, "dimensions_of_bonding": 3, "is_polar": false, "nearest_neighbours_Å": {"Rh–Zn": 2.58, "Au–Zn": 2.74}, "neighbours": {"Rh": "8 Zn at 2.58 Å and 4 Rh at 3.02 Å", "Au": "8 Zn (4 at 2.74 and 4 at 2.75 Å) and 4 Au at 3.02 Å", "Zn1": "8 Au at 2.75 Å and 4 Zn at 3.02 Å", "Zn2": "4 Rh at 2.58 Å, 4 Au at 2.74 Å and 5 Zn (1 at 2.89 and 4 at 3.02 Å)"}, "shortest_distances_of_other_pairs_Å": {"Rh–Au": 3.15}, "lowest_mixture_of_other_formulas": [{"formula": "RhAuZn2", "space_group": "P4/mmm", "share_of_atoms": 0.667, "formation_energy_eV_per_atom": -0.406, "structure_is_from": "OQMD"}, {"formula": "AuZn", "space_group": "P2_13", "share_of_atoms": 0.333, "formation_energy_eV_per_atom": -0.232, "structure_is_by_analogy": true}], "energy_above_that_mixture_meV_per_atom": 27}, "notes_on_the_results": {"notes": ["The AuZn in the mixture lies 10 meV per atom below a measured form, which is in space group Pm-3m (COD 1510322).", "No lower state came from starting with parallel or opposed spins."]}, "run_times": {"relaxation_and_ground_state": ["The learned potential PET-MAD, first guess at the structure, which DFT may not use (6 atoms): 10 s on 4 vCPUs (AMD EPYC).", "r²SCAN single point, 12 runs: from 6 s (6 atoms, 384 k-points, light settings) to 24 s (12 atoms, 200 k-points, spin-polarised, light settings) on 4 vCPUs (AMD EPYC), summing to 2.4 min.", "r²SCAN relaxation, 2 runs (6 atoms, 432 k-points): 8 s (2 steps) and 20 s (10 steps) on 4 vCPUs (AMD EPYC).", "r²SCAN relaxation (6 atoms, 972 k-points, 5 steps): 8 s on 16 vCPUs (AMD EPYC).", "r²SCAN single point with band energies (6 atoms, 486 k-points, bands at 234 k-points): 16 s on 4 vCPUs (AMD EPYC).", "r²SCAN single point with density of states (6 atoms, 200 k-points, 1,600-point k-mesh for the density of states): 13 s on 4 vCPUs (AMD EPYC).", "r²SCAN+SOC single point with density of states (6 atoms, 200 k-points, 1,600-point k-mesh for the density of states): 12 s on 16 vCPUs (AMD EPYC).", "Together these used 19 vCPU-minutes."]}}